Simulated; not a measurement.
{"formula": "Li(XeF2)3(AsF6)", "space_group": "P2_1", "property": "relaxed structure and formation energy", "method": {"name": "r²SCAN+rVV10", "program": "our DFT code", "known_error": "On layered crystals in our tests, it missed measured formation enthalpies by 0.08 eV per atom and volumes by 1.9% on average; but in 131 F-rich crystals, r²SCAN+rVV10, mostly without a U, made every volume smaller than the measured one, by 6% on average. Its competing phases and elements may have used any of our builds. Put on one zero, their energies agreed within 0.13 meV per atom in nine of ten, but about one magnetic run in fifty ended in another state."}, "notes": ["The values with spin–orbit coupling rest on a further run, with no atom moved. All the others leave it out. In our tests on six compounds, our DFT code and VASP differed by 0.01 eV per atom on average in the coupling's effect on the formation energy.", "The hull is built from a list of measured and predicted phases of these elements, in the same method. Most of those were relaxed by a learned potential and then loosely by DFT, which in a few left the potential's cell as it was.", "Our list of phases has no other structure of this formula, so none was compared.", "The gap of a halide in r²SCAN+rVV10 is typically 25 to 35% too narrow, by our tests.", "With spin–orbit coupling a gap in r²SCAN+rVV10 is usually too narrow, so it needn't be nearer the real one than the gap without."], "values": {"formation_energy_eV_per_atom": -1.595, "energy_above_hull_meV_per_atom": 12, "cohesive_energy_eV_per_atom": 2.5, "band_gap_eV": 3.68, "gap_is_direct": true, "least_direct_gap_eV": 3.68, "density_g_per_cm3": 3.98, "volume_Å3_per_atom": 17.29, "magnetic_order": "none", "formation_energy_with_spin_orbit_eV_per_atom": -1.606, "band_gap_with_spin_orbit_eV": 3.47, "least_direct_gap_with_spin_orbit_eV": 3.48, "dimensions_of_bonding": 2, "is_polar": true, "nearest_neighbours_Å": {"As–F": 1.73, "Li–F": 1.93, "Xe–F": 1.98}, "neighbours": {"Li": "6 F (2 at 1.93, 1 at 1.95 and 3 at 1.98 Å) [LiF₆ octahedron, angles 85 to 95°]", "As": "6 F (3 at 1.73, 2 at 1.74 and 1 at 1.78 Å) [AsF₆ octahedron]", "Xe1, Xe2 and Xe3": "2 F at 1.98 to 2.04 Å (178 to 179° apart)", "F1, F5, F8, F9 and F12": "1 As at 1.73 to 1.74 Å", "F2, F3, F4, F6 and F11": "1 Li at 1.93 to 1.98 Å and 1 Xe at 2.01 to 2.04 Å", "F7": "1 As at 1.78 Å and 1 Li at 1.93 Å", "F10": "1 Xe at 1.98 Å"}, "lowest_mixture_of_other_formulas": [{"formula": "XeF2", "space_group": "I4/mmm", "share_of_atoms": 0.529, "formation_energy_eV_per_atom": -0.699, "structure_is_from": "the Materials Project"}, {"formula": "LiAsF6", "space_group": "R-3", "share_of_atoms": 0.471, "formation_energy_eV_per_atom": -2.627, "structure_is_from": "the Materials Project"}], "energy_above_that_mixture_meV_per_atom": 12}, "structure": {"cell": {"a": 6.75, "b": 12.984, "c": 6.723, "beta": 94.02}, "sites": [["Li", "2a", 0.1826, 0.0042, 0.2771], ["As", "2a", 0.299, 0.7413, 0.1916], ["Xe", "2a", 0.189, 0.0116, 0.777], ["Xe", "2a", 0.2229, 0.2713, 0.3067], ["Xe", "2a", 0.315, 0.5114, 0.7247], ["F", "2a", 0.0419, 0.7426, 0.1896], ["F", "2a", 0.0717, 0.4733, 0.8653], ["F", "2a", 0.0767, 0.1377, 0.3633], ["F", "2a", 0.0932, 0.9437, 0.5174], ["F", "2a", 0.2825, 0.7427, 0.9323], ["F", "2a", 0.2777, 0.0755, 0.0407], ["F", "2a", 0.2984, 0.8781, 0.1855], ["F", "2a", 0.302, 0.6079, 0.1932], ["F", "2a", 0.3163, 0.7455, 0.4499], ["F", "2a", 0.3617, 0.4027, 0.2582], ["F", "2a", 0.4384, 0.047, 0.414], ["F", "2a", 0.4433, 0.2454, 0.8068]], "relaxed_in": "r²SCAN+rVV10", "before_relaxation": {"source": "a measured one from the Crystallography Open Database", "space_group": "P2_1", "cell": {"a": 6.901, "b": 13.19, "c": 6.908, "beta": 91.84}, "sites": [["Li", "2a", 0.189, 0, 0.271], ["As", "2a", 0.2953, 0.7423, 0.2103], ["Xe", "2a", 0.1912, 0.0116, 0.7736], ["Xe", "2a", 0.223, 0.2713, 0.2873], ["Xe", "2a", 0.3116, 0.5109, 0.7306], ["F", "2a", 0.0568, 0.7466, 0.223], ["F", "2a", 0.0656, 0.4762, 0.8586], ["F", "2a", 0.0872, 0.1419, 0.3479], ["F", "2a", 0.0872, 0.9547, 0.5219], ["F", "2a", 0.285, 0.7362, 0.9659], ["F", "2a", 0.2887, 0.0635, 0.0267], ["F", "2a", 0.2941, 0.8723, 0.1927], ["F", "2a", 0.301, 0.613, 0.22], ["F", "2a", 0.316, 0.7499, 0.4532], ["F", "2a", 0.35, 0.3999, 0.235], ["F", "2a", 0.44, 0.0453, 0.3972], ["F", "2a", 0.4631, 0.2449, 0.7856]]}}, "measured": ["Measured at 200 K: a = 6.901 Å, b = 13.190 Å, c = 6.908 Å and β = 91.84° (Inorganic Chemistry, 2013; COD 4334443). The relaxed volume is 6.5% smaller. In the measured cell, the relaxed fractional coordinates put every atom within 0.26 Å of its measured place. One As atom's 6 nearest F in the measured crystal lie at a mean of 1.69 Å, and in the relaxed one the same atoms lie at a mean of 1.74 Å. One Xe atom's 2 nearest F in the measured crystal lie at a mean of 1.97 Å, and in the relaxed one the same atoms lie at a mean of 2.01 Å. Either the calculation or the measurement may be at fault, since published coordinates are often much less sure than the cell."], "notes_on_the_results": {"notes": ["DFT reaches this structure both by itself and after a learned potential has taken the relaxation's first steps. No distortion of lower symmetry was looked for, except any that an order of spins or orbitals brings, so the crystal may be unstable against one.", "A label such as Xe1 counts that element's sites, in the structure's order.", "Its volume ends 6% smaller than in the measured structure from which it began. The calculation leaves out thermal and zero-point expansion.", "Through its 6 F, Li shares a corner with 1 As. Through its 6 F, As shares a corner with 1 Li. That count leaves out Xe.", "The strongest bonds, judged by their lengths, form layers, and the shortest contact between those is F–F at 2.73 Å.", "The formation energy is relative to bcc Li, grey As, Xe atoms and F₂ molecules.", "The relaxed crystal is itself among the listed phases, one from the Materials Project, and the Materials Project or the COD lists a sample in its space group.", "No moments survive from a start with parallel spins.", "The band gap is direct, at the zone-boundary point k = (0.5, 0, −0.5). Here k is in the reciprocal axes of the conventional cell."]}, "run_times": {"relaxation_and_ground_state": ["The learned potential PET-MAD, first guess at the structure, which DFT may not use (34 atoms): 19 s on 4 vCPUs (Intel Xeon).", "Our DFT code, r²SCAN+rVV10 single point, 2 runs (34 atoms, 16 k-points, spin-polarised): 26 to 27 s each on 16 vCPUs (AMD EPYC).", "Our DFT code, r²SCAN+rVV10 single point (34 atoms, 12 k-points): 42 s on 4 vCPUs (AMD EPYC).", "Our DFT code, r²SCAN+rVV10 relaxation, 4 runs (34 atoms): from 19 s (8 k-points, 5 steps) to 58 s (16 k-points, 10 steps) on 16 vCPUs (AMD EPYC), summing to 2.4 min.", "Our DFT code, r²SCAN+rVV10 single point with band energies, 3 runs (34 atoms, 16 k-points): from 34 s (bands at 34 k-points) to 63 s (bands at 75 k-points) on 16 vCPUs (AMD EPYC), summing to 2.2 min.", "Our DFT code, r²SCAN+rVV10+SOC single point with band energies, 2 runs (34 atoms, 12 k-points): 44 s (bands at 11 k-points) and 59 s (with a search for the band edges over many further k-points) on 16 vCPUs (AMD EPYC).", "Together these used 2.0 vCPU-hours."]}}